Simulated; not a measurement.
{"formula": "AgZnAsS3", "space_group": "Cc", "property": "dielectric response", "method": {"name": "r²SCAN perturbation theory, at 0 K", "program": "dft", "known_error": "In our tests against measurements, in r²SCAN, electronic permittivities over 5, in transition metals' compounds, were typically 16% too high (12 crystals), and static ones under 20 in those compounds were 13% off (10, mostly measured at room temperature)."}, "notes": ["The indices and the reflectance, at normal incidence, hold well below the gap and above the vibrations, and the polarisability is by Clausius and Mossotti's relation. A single permittivity is a mean over directions, and the single index and the reflectance follow from the mean electronic permittivity. The principal indices are listed lowest first, and the birefringence is their spread.", "Tensors have x along a and y in the plane of a and b, and a Born tensor is that of the atom at its site's listed position, with a row for each direction of the field. An element's sites are numbered in the structure's order.", "The listed frequencies are harmonic, at Γ and transverse, with each degenerate set given once. Stability away from Γ wasn't calculated.", "The static permittivity is for a cell that keeps its shape, so it leaves out any part from a piezoelectric strain.", "The remaining notes are on the crystal's structure and ground state.", "r²SCAN puts Cu's and Ag's filled d levels too high, so such a compound's gap is typically 0.6 to 1.1 eV too narrow, and can close."], "caution": "Some of these results are doubtful; see the notes after them.", "structure": {"cell": {"a": 6.578, "b": 11.089, "c": 7.619, "beta": 115.04}, "sites": [["Ag", "4a", 0, 0.0425, 0], ["Zn", "4a", 0.0293, 0.2865, 0.5298], ["As", "4a", 0.4974, 0.1364, 0.5012], ["S", "4a", 0.379, 0.3708, 0.1547], ["S", "4a", 0.423, 0.2706, 0.7038], ["S", "4a", 0.4261, 0.0338, 0.1248]], "relaxed_in": "r²SCAN", "starting_structure": "a calculated one from the Alexandria database"}, "values": {"static_permittivity": 11.8, "electronic_permittivity": 7.36, "ionic_permittivity": 4.44, "refractive_index": 2.71, "principal_refractive_indices": [2.573, 2.742, 2.819], "birefringence": 0.246, "reflectance_below_the_gap": 0.213, "electronic_polarisability_Å3_per_formula_unit": 20.4, "static_permittivity_tensor": [[11.7, 0, -1.4], [0, 13.0, 0], [-1.4, 0, 10.7]], "electronic_permittivity_tensor": [[7.44, 0, -0.64], [0, 7.52, 0], [-0.64, 0, 7.12]], "born_charges_e": [{"site": "Ag", "mean": 1.08, "tensor": [[1.13, 0.01, -0.02], [-0.05, 1.04, 0.13], [-0.03, -0.14, 1.07]]}, {"site": "Zn", "mean": 2.19, "tensor": [[2.29, 0.08, -0.15], [-0.25, 2.13, -0.3], [-0.18, 0.2, 2.15]]}, {"site": "As", "mean": 2.45, "tensor": [[2.84, -0.2, -0.37], [0.02, 2.73, 0.88], [-0.31, 0.76, 1.78]]}, {"site": "S1", "mean": -1.75, "tensor": [[-2.48, 0.35, -0.37], [0.45, -1.46, -0.02], [-0.08, -0.05, -1.32]]}, {"site": "S2", "mean": -2.18, "tensor": [[-2.18, 0.57, 0.57], [0.59, -1.85, -0.64], [0.39, -0.32, -2.52]]}, {"site": "S3", "mean": -1.79, "tensor": [[-1.61, 0.49, 0.33], [0.31, -2.59, -0.54], [0.21, -0.27, -1.16]]}], "infrared_active_frequencies_cm-1": [36, 37, 49, 57, 71, 76, 84, 87, 106, 115, 122, 136, 138, 147, 157, 190, 191, 216, 218, 222, 233, 260, 266, 275, 279, 299, 304, 304, 321, 336, 338, 372, 383], "permittivity_that_each_adds": [0.29, 0.21, 0.06, 0.02, 0.03, 0.03, 0.03, 0.07, 0.12, 0.34, 0.13, 0.04, 0.06, 0.12, 0.01, 0.01, 0.24, 0.15, 0.15, 0.19, 0.17, 0.51, 0.35, 0.23, 0.05, 0.09, 0.3, 0.02, 0.05, 0.18, 0.07, 0.04, 0.08], "other_optical_frequencies_cm-1": [], "highest_polar_longitudinal_frequency_cm-1": 392}, "ground_state": {"method": "r²SCAN", "program": "dft", "energy_above_hull_meV_per_atom": 35, "magnetic_order": "none"}, "notes_on_the_results": {"notes": ["The k-mesh may be coarse for the vibrations. It wasn't refined further, since a small error in their forces would change the static permittivity by under 4%.", "Of the 4.44 that the ions add to the mean permittivity, 0.51 comes from the vibration at 260 cm⁻¹ (kinetic energy 72% S and 19% Zn). The lowest vibration that adds 0.1 or more is at 36 cm⁻¹ (75% Ag and 10% As), and adds 0.29. The polar vibrations' mean frequency, weighted by what each adds and taken over inverse squares, is 91 cm⁻¹.", "The lowest optical vibration's kinetic energy is 75% Ag and 10% As, and the highest one's 81% S and 18% As."]}, "run_times": {"this_property": ["r²SCAN DFPT Γ-point phonons, permittivity and Born charges with their ground state (12 atoms, 63 k-points, further k-points of its own for the field's response): 50 s on 16 vCPUs (AMD EPYC)."]}}